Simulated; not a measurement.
{"series": "The residual resistivity of aluminides with Cl on sites of Al, about 12 for each 100 of all the crystal's sites", "what_changes": "the host", "about": "These values are gathered from the members' own records, and the series may have further members that aren't given here. A pair of members is compared in the methods that have both. The methods disagree on it if two put it in opposite orders, each by more than any stated margin, and it's otherwise too close to tell if one is within that margin. Signs are counted likewise. A percentage is null where the mean size is within the margin. Agreement between methods doesn't show that they're right.", "quantities": [{"quantity": "the residual resistivity, in µΩ·cm", "methods_and_checks": ["The Kubo–Greenwood formula on plane-wave DFT in VASP, with our own extrapolation from an added scattering rate η to none, in three random supercells of about 200 sites, with their atoms at rest after relaxations by a learned potential and then PBEsol. The cells' scatter leaves a value unsure by several per cent or more, in all the methods alike, so close members' order is unsure. We didn't calculate whether a crystal would hold so much disorder. We compared about 680 of our results with about 3 defects for each 100 sites, in PBEsol, with the dilute limit by another method and program, which they needn't match exactly. In hosts with ample carriers, about 530 defects with no spin gave a median of 0.99 times that limit, with four fifths between 0.78 and 1.22 times, and all between 0.3 and 2.5. Another 70 weak scatterers, whose limit is under 5 µΩ·cm, gave 0.8 to 2.3 times, and 34 that were run with spin 0.2 to 1.9. In semimetals and other hosts with few carriers, 46 gave 0.1 to 3.3 times. That leaves out the cases that we call unresolved and ten whose guests lay in another place, and no larger amount was compared. The functionals share these errors, so their spread is no bound on them. This method narrowly passed its lab check on crystals. r²SCAN (or PBEsol, for three with moments) was off by a factor of 1.32 on average, where our limit for passing is 1.35, against the measured residual resistivities of 21 crystals with 2 to 26% of vacancies or solutes. It gave 0.6 to 1.3 times the measured value, but 3.5 times for one nitride whose perfect crystal is unstable. It put in the right order all ten pairs that differ only in amount, and whose measured values differ by over 20%. None had interstitials or exchanged atoms, and none was of NiAl, TiN, Ru, Mo, Rh or Ir."], "members": [{"member": "Al3Sc (L12), with 12.0 for each 100 of all its sites, which is 16% of its Al sites", "note": "In the relaxation up to 20 of a cell's atoms on sites moved by over 0.6 Å, so many of its defects may have changed their form, and the name says only how they began.", "r²SCAN": 160.0, "PBEsol": 149.0, "LDA": 149.0}, {"member": "CuAl2 (θ phase), with 11.9 for each 100 of all its sites, which is 18% of its Al sites", "note": "In the relaxation up to 34% of a cell's atoms on sites moved by over 0.6 Å, so the lattice has partly rebuilt itself, and the name says only how it began. A cell changed its shape by 4%, which a film's surroundings might not allow.", "r²SCAN": 123.0, "PBEsol": 114.0, "LDA": 112.0}], "agreement": {"margin": 2.0, "all methods": {"on_each_member's_sign": {"agree": 2, "disagree": 0}, "on_each_pair's_order": {"agree": 1, "disagree": 0}}, "PBEsol against r²SCAN": {"on_each_member's_sign": {"agree": 2, "disagree": 0}, "on_each_pair's_order": {"agree": 1, "disagree": 0}, "mean_difference": -10.0, "mean_absolute_difference_as_percent_of_the_mean_size": 7.1, "mean_absolute_difference_in_changes_between_members_as_percent_of_their_mean_size": 5.4}, "LDA against r²SCAN": {"on_each_member's_sign": {"agree": 2, "disagree": 0}, "on_each_pair's_order": {"agree": 1, "disagree": 0}, "mean_difference": -11.0, "mean_absolute_difference_as_percent_of_the_mean_size": 7.8, "mean_absolute_difference_in_changes_between_members_as_percent_of_their_mean_size": 0.0}}}]}